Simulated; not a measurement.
{"formula": "Cd5ZnO6", "space_group": "C2/m", "property": "dielectric response", "method": {"name": "r²SCAN perturbation theory, at 0 K", "program": "dft", "known_error": "In our tests against measurements, in r²SCAN, electronic permittivities were typically 5% off (81 crystals)."}, "notes": ["The remaining notes are on the crystal's structure and ground state.", "The gap of an oxide of Zn, Cd, In or tetravalent Sn in r²SCAN is often half the real one."], "caution": "Some of these results are doubtful; see the notes after them.", "values": {"static_permittivity": null, "electronic_permittivity": null, "ionic_permittivity": null, "refractive_index": null, "principal_refractive_indices": null, "birefringence": null, "reflectance_below_the_gap": null, "electronic_polarisability_Å3_per_formula_unit": null, "static_permittivity_tensor": null, "electronic_permittivity_tensor": null, "born_charges_e": null, "infrared_active_frequencies_cm-1": null, "permittivity_that_each_adds": null, "other_optical_frequencies_cm-1": null, "highest_polar_longitudinal_frequency_cm-1": null}, "structure": {"cell": {"a": 5.679, "b": 9.861, "c": 5.672, "beta": 109.41}, "sites": [["Cd", "2a", 0, 0, 0], ["Cd", "4g", 0, 0.334, 0], ["Cd", "4h", 0, 0.1668, 0.5], ["Zn", "2d", 0, 0.5, 0.5], ["O", "4i", 0.2675, 0, 0.7306], ["O", "8j", 0.2413, 0.3411, 0.7446]], "relaxed_in": "r²SCAN", "starting_structure": "a calculated one from the Alexandria database"}, "ground_state": {"method": "r²SCAN", "program": "dft", "energy_above_hull_meV_per_atom": 43, "magnetic_order": "none"}, "notes_on_the_results": {"notes": ["The k-mesh may be coarse for the vibrations. It wasn't refined further, since a small error in their forces would change the static permittivity by under 4%.", "The numbers that follow are only as calculated, and are too unsure to count as results. In r²SCAN the least direct gap is only 0.23 eV, under our limit of 0.3 eV, below which the response to a field may not be converged.", "Electronic permittivity ε∞, with the ions held: 5.75 along b, and from 5.72 to 5.73 in the plane of a and c, with a mean of 5.73. Well below the gap and above the vibrations, the mean gives a refractive index of 2.395, and the birefringence is 0.006. The least direct gap is only 0.23 eV in r²SCAN, whose gaps are usually too narrow, so the electronic permittivity and the figures that grow with it may be too large. In our tests r²SCAN's ε∞ was 7% above measurement in GaAs, but 29% in Cu₂O, whose band edge has d states.", "Born charges in e, as means over directions: Cd1 +2.43, Cd2 +2.42, Cd3 +2.44, Zn +2.50, O1 −2.44, O2 −2.44.", "Static permittivity, with the ions free and the cell held: 24.2 along b, and from 20.8 to 25.5 in the plane of a and c, with a mean of 23.5. Of the 17.7 that the ions add to the mean permittivity, 3.66 comes from the vibration at 241 cm⁻¹ (kinetic energy 82% O and 15% Cd), 3.66 from that at 219 cm⁻¹ (77% O and 18% Cd) and 1.92 from that at 167 cm⁻¹ (38% Cd, 36% Zn and 26% O). The lowest vibration that adds 0.1 or more is at 96 cm⁻¹ (85% Cd and 12% Zn), and adds 0.54. The polar vibrations' mean frequency, weighted by what each adds and taken over inverse squares, is 178 cm⁻¹.", "Optical vibrations at Γ, without the longitudinal shift, run from 96 to 477 cm⁻¹, and number 33. The lowest optical vibration's kinetic energy is 85% Cd and 12% Zn, and the highest one's 100% O. With the field that a long polar wave brings, the highest frequency in any direction is 483 cm⁻¹, and that vibration's kinetic energy is 87% O and 10% Cd."]}, "run_times": {"this_property": ["r²SCAN DFPT Γ-point phonons, permittivity and Born charges with their ground state (12 atoms, 294 k-points, further k-points of its own for the field's response): 3.2 min on 16 vCPUs (AMD EPYC)."]}}